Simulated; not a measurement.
{"formula": "Ca2Cr2N3", "space_group": "C2/m", "property": "magnetic moments under pressure", "method": {"name": "r²SCAN, from cells of slightly less and more volume with the shape and atoms relaxed, at 0 K", "program": "dft", "known_error": "In our tests of r²SCAN on three strongly magnetic metals, the net moment's fall with pressure was within 12% of the measured one in two of them, but three times too small in YFe₂, and in 29 crystals whose d ln m/d ln V was 1 or more, another meta-GGA found no magnetic order in half, and typically differed by a factor of two in the rest."}, "notes": ["The remaining notes are on the crystal's structure and ground state.", "r²SCAN can give a metal moments that are too large, or that the real one lacks, and can choose the wrong order.", "r²SCAN puts the magnetic metals Cr, Fe and Co too low in energy beside many of their compounds, so this crystal's energy above the hull may be too high."], "caution": "The crystal's structure or ground state is in some doubt; see the notes after the results.", "values": {"log_moment_slope_with_log_volume": 1.23, "hydrostatic_bulk_modulus_GPa": 115}, "structure": {"cell": {"a": 10.662, "b": 3.272, "c": 5.502, "beta": 104.74}, "sites": [["Ca", "4i", 0.3847, 0, 0.6683], ["Cr", "4i", 0.1515, 0, 0.8939], ["N", "2a", 0, 0, 0], ["N", "4i", 0.278, 0, 0.2308]], "relaxed_in": "r²SCAN", "starting_structure": "a calculated one from the Alexandria database"}, "ground_state": {"method": "r²SCAN", "program": "dft", "energy_above_hull_meV_per_atom": 102, "magnetic_order": "antiferromagnetic"}, "notes_on_the_results": {"notes": ["With 2% less and more volume (steps of 0.02 in ln V), and the shape and atoms relaxed, in the same magnetic order, the pressure changes by +2.37 and −2.22 GPa, which is a bulk modulus of 115 GPa. Each 1% of volume changes a by 0.31%, b by 0.40% and c by 0.28%, and the angles too.", "The integral of the spin density's size, which is 0.83 μB per atom, changes by −2.61% when squeezed and by +2.33% when stretched, so d ln m/d ln V is 1.23.", "The remaining notes are on the crystal's structure and ground state.", "Without a U, r²SCAN may turn an insulating nitride with moments into a metal: in our tests HSE06 opened a gap of over 0.3 eV in 12 of 40 such metals."]}, "run_times": {"this_property": ["r²SCAN relaxation in a fixed cell, 7 runs (14 atoms, 525 k-points, spin-polarised): from 27 s (2 steps) to 71 s (4 steps) on 16 vCPUs (Intel Xeon), summing to 6.2 min."]}}